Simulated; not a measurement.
{"formula": "CsPbAcSe3", "space_group": "P2_1/m", "property": "orbital make-up of the electronic states", "method": {"name": "r²SCAN+rVV10, with Löwdin's projections of the states", "program": "our DFT code", "known_error": "In our tests on 61 crystals, our DFT code and VASP agreed within 0.05 eV on a centre and 1 point on a share nine times in ten, but another choice of orbitals often changes a share by 10 to 60% of itself, and typically moves a centre by 0.1 eV, or by 0.3 for an early metal's d and 0.7 for a metal's p."}, "notes": ["Our DFT code projects the states on free atoms' orbitals, made orthogonal by Löwdin's method, and our own script averages over energy, so counts and shares are approximate.", "A shell's centre is the mean energy of the middle 80% of its filled states, over all its element's atoms, and its marks are the means around their 10% and 90% points. Its count includes its share of the bonds, so a formally empty shell has one too.", "Energies are from the valence-band top, and states are counted down to −12 eV, or −17 for Cs 5p, Pb 6s, Pb 6p, Ac 6d and Se 4p. A shell may have gaps between its marks, so its centre is a mean and needn't be a level. Weight in a distant band can pull a mark far out, and the centre too.", "The shares of the highest filled and the lowest empty state are means over any states that are degenerate with them. Those within 0.3 eV can differ, since a flatter band nearby can outweigh that state.", "The rest of the states lies in shells that aren't named, such as most elements' outer s, or in no orbital, as between the atoms. Most metals' empty p shells aren't projected on, so their neighbours' counts and shares take in part of that weight.", "The empty d shell of Cs isn't projected on, so the other atoms' shares take in part of that weight.", "The d shell of Ac is wide enough to take in part of the neighbours' states, so its weight in the filled states can be too high.", "The f shell of Ac is empty in the free atom, so its count is mixed in from other states, and its weight in the filled states depends much on the projection.", "These states are calculated without spin–orbit coupling, which would split Cs 5p, Pb 6p and Se 4p.", "The remaining notes are on the crystal's structure and ground state.", "Without spin–orbit coupling, the gap in r²SCAN+rVV10 of a compound of Pb, Bi or Po can be far wider than the real one, as it is in PbTe and Bi₂Te₃.", "With spin–orbit coupling a gap in r²SCAN+rVV10 is usually too narrow, so it needn't be nearer the real one than the gap without."], "structure": {"cell": {"a": 9.271, "b": 4.459, "c": 11.99, "beta": 106.73}, "sites": [["Cs", "2e", 0.2451, 0.25, 0.2757], ["Pb", "2e", 0.1415, 0.25, 0.56], ["Ac", "2e", 0.6558, 0.25, 0.1511], ["Se", "2e", 0.0961, 0.25, 0.7763], ["Se", "2e", 0.583, 0.25, 0.8855], ["Se", "2e", 0.6599, 0.25, 0.4159]], "relaxed_in": "r²SCAN+rVV10", "starting_structure": "a calculated one from the Alexandria database"}, "values": {"filled_shells": {"Cs 5p": {"electrons_per_atom": 6.0, "centre_eV": -7.98, "lower_mark_eV": -8.2, "upper_mark_eV": -7.7}, "Pb 6s": {"electrons_per_atom": 1.8, "centre_eV": -7.18, "lower_mark_eV": -10.2, "upper_mark_eV": -2.1}, "Pb 6p": {"electrons_per_atom": 1.9, "centre_eV": null, "lower_mark_eV": null, "upper_mark_eV": -0.8}, "Ac 6d": {"electrons_per_atom": 1.8, "centre_eV": null, "lower_mark_eV": null, "upper_mark_eV": -0.8}, "Ac 5f": {"electrons_per_atom": 0.5, "centre_eV": -2.1, "lower_mark_eV": -10.5, "upper_mark_eV": -0.3}, "Se 4p": {"electrons_per_atom": 4.7, "centre_eV": -1.26, "lower_mark_eV": -2.8, "upper_mark_eV": -0.4}}, "shares_within_0.3_eV_of_the_valence_band_top_percent": {"Se 4p": 77, "Pb 6s": 9, "Pb 6p": 5, "Ac 5f": 4, "Ac 6d": 3, "the rest": 3}, "shares_within_0.3_eV_of_the_conduction_band_bottom_percent": {"Pb 6p": 60, "Se 4p": 19, "Pb 6s": 9, "Ac 5f": 2, "Ac 6d": 1, "the rest": 10}, "shares_of_the_highest_filled_state_percent": {"Se 4p": 80, "Pb 6s": 10, "Ac 5f": 4, "Ac 6d": 2, "Pb 6p": 2, "the rest": 3}, "shares_of_the_lowest_empty_state_percent": {"Pb 6p": 62, "Se 4p": 15, "Pb 6s": 8, "Ac 5f": 2, "Ac 6d": 1, "the rest": 13}}, "ground_state": {"method": "r²SCAN+rVV10", "program": "our DFT code", "energy_above_hull_meV_per_atom": 95, "magnetic_order": "none"}, "notes_on_the_results": {"notes": ["Part of Pb 6p lies far down, among the s bands, which pull its lower mark down to −10.7 eV, and can pull its centre too, which comes out at −2.93 eV, so neither is given as a value.", "Part of Ac 6d lies far down, among the s bands, which pull its lower mark down to −11.4 eV, and can pull its centre too, which comes out at −2.90 eV, so neither is given as a value.", "The highest energy at which Cs 5p holds most of the states is −7.74 eV, with no empty range between that and the next filled states."]}, "run_times": {"this_property": ["Our DFT code, r²SCAN+rVV10 single point with density of states (12 atoms, 54 k-points, 455-point k-mesh for the density of states): 99 s on 16 vCPUs (Intel Xeon)."]}}